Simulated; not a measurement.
{"series": "Adatoms on W(110) under 1.5% of biaxial compression", "what_changes": "the adatom", "about": "These values are gathered from the members' own records, and the series may have further members that aren't given here. A pair of members is compared in the methods that have both. The methods disagree on it if two put it in opposite orders, each by more than any stated margin, and it's otherwise too close to tell if one is within that margin. Signs are counted likewise. A percentage is null where the mean size is within the margin. Agreement between methods doesn't show that they're right.", "quantities": [{"quantity": "barrier for hopping, in the easiest direction, in eV", "methods_and_checks": ["Plane-wave PAW in the DFT code. Sites and paths were searched on a learned potential that was corrected to each member's first method, and were converged in every semilocal one, while any hybrid's values are single points. A barrier for hopping is the highest saddle on the lowest route that was found from the adatom's lowest site to a copy of it, less that site's energy. On flat faces, mostly of metals, r²SCAN+rVV10's barriers have a median error of 26% against 87 measurements, which misses our mark of 20%. No strained, capped, alloyed or partly covered metal was among them."], "members": [{"member": "Al", "r²SCAN+rVV10": 0.588, "PBEsol": 0.539, "RPBE": 0.512}, {"member": "Ti", "r²SCAN+rVV10": 0.473, "PBEsol": 0.468, "RPBE": 0.457}, {"member": "Mn", "r²SCAN+rVV10": 0.34, "PBEsol": 0.417, "RPBE": 0.339}, {"member": "Ni", "r²SCAN+rVV10": 0.505, "PBEsol": 0.509, "RPBE": 0.449}, {"member": "Cu", "r²SCAN+rVV10": 0.315, "PBEsol": 0.316, "RPBE": 0.251}, {"member": "Mo", "r²SCAN+rVV10": 0.801, "PBEsol": 0.799, "RPBE": 0.763}, {"member": "Ru", "r²SCAN+rVV10": 0.893, "PBEsol": 0.89, "RPBE": 0.827}, {"member": "Ag", "r²SCAN+rVV10": 0.211, "PBEsol": 0.214, "RPBE": 0.157}, {"member": "Ta", "r²SCAN+rVV10": 0.724, "PBEsol": 0.727, "RPBE": 0.699}, {"member": "W", "r²SCAN+rVV10": 0.957, "PBEsol": 0.939, "RPBE": 0.906}, {"member": "Ir", "r²SCAN+rVV10": 0.96, "PBEsol": 0.933, "RPBE": 0.858}, {"member": "Pt", "r²SCAN+rVV10": 0.677, "PBEsol": 0.651, "RPBE": 0.573}, {"member": "Au", "r²SCAN+rVV10": 0.262, "PBEsol": 0.255, "RPBE": 0.188}], "agreement": {"margin": 0.02, "all methods": {"on_each_member's_sign": {"agree": 13, "disagree": 0}, "on_each_pair's_order": {"agree": 76, "disagree": 0, "too_close_to_tell": 2}}, "PBEsol against r²SCAN+rVV10": {"on_each_member's_sign": {"agree": 13, "disagree": 0}, "on_each_pair's_order": {"agree": 77, "disagree": 0, "too_close_to_tell": 1}, "mean_difference": -0.00377, "mean_absolute_difference_as_percent_of_the_mean_size": 2.9, "mean_absolute_difference_in_changes_between_members_as_percent_of_their_mean_size": 9.0}, "RPBE against r²SCAN+rVV10": {"on_each_member's_sign": {"agree": 13, "disagree": 0}, "on_each_pair's_order": {"agree": 76, "disagree": 0, "too_close_to_tell": 2}, "mean_difference": -0.0559, "mean_absolute_difference_as_percent_of_the_mean_size": 9.4, "mean_absolute_difference_in_changes_between_members_as_percent_of_their_mean_size": 11.3}}}, {"quantity": "adsorption energy, in eV", "methods_and_checks": ["Plane-wave PAW in the DFT code. Sites and paths were searched on a learned potential that was corrected to each member's first method, and were converged in every semilocal one, while any hybrid's values are single points. An adsorption energy is from the clean slab and the free atom, and is negative where the atom binds. Against 26 measured adsorption energies of metal atoms, nearly all on metals, r²SCAN+rVV10's median error is 26% (0.53 eV; always guessing the measured median gives 15%), and it binds too strongly in 21. That misses our mark of 10%."], "members": [{"member": "Al", "r²SCAN+rVV10": -4.264, "PBEsol": -4.219, "RPBE": -3.566}, {"member": "Ti", "r²SCAN+rVV10": -5.161, "PBEsol": -5.856, "RPBE": -4.95}, {"member": "Mn", "r²SCAN+rVV10": -3.529, "PBEsol": -3.931, "RPBE": -3.078}, {"member": "Ni", "r²SCAN+rVV10": -4.763, "PBEsol": -5.433, "RPBE": -4.343}, {"member": "Cu", "r²SCAN+rVV10": -3.905, "PBEsol": -3.847, "RPBE": -3.06}, {"member": "Mo", "r²SCAN+rVV10": -5.243, "PBEsol": -6.193, "RPBE": -5.049}, {"member": "Ru", "r²SCAN+rVV10": -6.665, "PBEsol": -7.578, "RPBE": -6.182}, {"member": "Ag", "r²SCAN+rVV10": -3.155, "PBEsol": -3.092, "RPBE": -2.306}, {"member": "Ta", "r²SCAN+rVV10": -7.385, "PBEsol": -7.916, "RPBE": -6.686}, {"member": "W", "r²SCAN+rVV10": -6.887, "PBEsol": -7.597, "RPBE": -6.42}, {"member": "Ir", "r²SCAN+rVV10": -7.818, "PBEsol": -8.465, "RPBE": -7.044}, {"member": "Pt", "r²SCAN+rVV10": -6.921, "PBEsol": -7.106, "RPBE": -5.913}, {"member": "Au", "r²SCAN+rVV10": -4.182, "PBEsol": -4.092, "RPBE": -3.164}], "agreement": {"margin": 0.02, "all methods": {"on_each_member's_sign": {"agree": 13, "disagree": 0}, "on_each_pair's_order": {"agree": 74, "disagree": 3, "too_close_to_tell": 1}}, "PBEsol against r²SCAN+rVV10": {"on_each_member's_sign": {"agree": 13, "disagree": 0}, "on_each_pair's_order": {"agree": 74, "disagree": 3, "too_close_to_tell": 1}, "mean_difference": -0.419, "mean_absolute_difference_as_percent_of_the_mean_size": 8.5, "mean_absolute_difference_in_changes_between_members_as_percent_of_their_mean_size": 24.2}, "RPBE against r²SCAN+rVV10": {"on_each_member's_sign": {"agree": 13, "disagree": 0}, "on_each_pair's_order": {"agree": 75, "disagree": 2, "too_close_to_tell": 1}, "mean_difference": 0.624, "mean_absolute_difference_as_percent_of_the_mean_size": 11.6, "mean_absolute_difference_in_changes_between_members_as_percent_of_their_mean_size": 17.4}}}]}